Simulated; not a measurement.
{"formula": "NdMnSbO", "space_group": "P4/nmm", "property": "effective masses", "method": {"name": "r²SCAN without spin–orbit coupling or phonons, as the bare bands' conductivity masses, averaged over each edge's carriers at 300 K", "program": "Our DFT code and BoltzTraP2 26.3.1", "known_error": "We have no test on magnets, whose masses depend strongly on the functional."}, "notes": ["A carrier's mass is the harmonic mean over directions.", "The distance to the next band is the least at one k-point, among the states within 0.1 eV of the edge.", "Spin–orbit coupling on its heavy atoms can change the masses markedly.", "Real 4f levels, which are left out, can lie within the gap, and then take the place of a band edge.", "The moments are held in their order, which a real crystal may have lost at 300 K. Another order, even of nearly the same energy, can halve or double a heavy mass.", "The remaining notes are on the crystal's structure and ground state.", "Nd is calculated as trivalent, with its 4f electrons held in the core, so their moment and levels are left out. Its PAW file is pslibrary's, regenerated with an added f projector that was set by agreement with VASP.", "The ground state's values with spin–orbit coupling are our DFT code's without it, plus the changes that VASP finds in r²SCAN, since our DFT code can't add it with our PAW files that hold 4f electrons in the core.", "r²SCAN can choose the wrong magnetic order, or give one to a crystal that really has none."], "caution": "Some of these results are doubtful; see the notes after them.", "values": {"electron_mass_mₑ": 2.4, "electron_masses_by_direction_mₑ": {"in the ab plane": 2.3, "along c": 2.7}, "electron_density_of_states_mass_mₑ": 4.3, "effective_density_of_conduction_states_at_300_K_per_cm3": 2.3e+20, "conduction_bottom_at": "M", "distance_to_the_next_conduction_band_of_its_spin_eV": 0.0, "hole_mass_mₑ": 0.53, "hole_masses_by_direction_mₑ": {"in the ab plane": 0.36, "along c": 14}, "hole_density_of_states_mass_mₑ": 2.8, "effective_density_of_valence_states_at_300_K_per_cm3": 1.2e+20, "valence_top_at": "Γ", "distance_to_the_next_valence_band_of_its_spin_eV": 0.0}, "structure": {"origin_choice": 2, "cell": {"a": 4.184, "c": 9.563}, "sites": [["Nd", "2c", 0.25, 0.25, 0.3837], ["Mn", "2a", 0.75, 0.25, 0], ["Sb", "2c", 0.25, 0.25, 0.8185], ["O", "2b", 0.75, 0.25, 0.5]], "relaxed_in": "r²SCAN", "starting_structure": "a calculated one from the Materials Project"}, "ground_state": {"method": "r²SCAN", "program": "our DFT code", "energy_above_hull_meV_per_atom": 0, "magnetic_order_without_4f_moments": "antiferromagnetic"}, "notes_on_the_results": {"notes": ["Two bands of one spin meet at the conduction bottom.", "Two bands of one spin meet at the valence top.", "The gap of these bands, 0.61 eV, is well under HSE06's, 1.09, so their edges may be other states than the real ones, or have other shapes.", "The remaining notes are on the crystal's structure and ground state.", "Without a U, the gap in r²SCAN of a compound with moments on an open d shell can be several times too narrow."]}, "run_times": {"this_property": ["Our DFT code, r²SCAN single point with band energies, 2 runs (8 atoms, 256 k-points, spin-polarised): 25 s (bands at 2 k-points) and 34 s (bands at 40 k-points) on 4 vCPUs (AMD EPYC).", "Our DFT code, r²SCAN single point with band energies, 5 runs (8 atoms, 256 k-points, spin-polarised): from 19 s (bands at 247 k-points) to 29 s (bands at 320 k-points) on 16 vCPUs (AMD EPYC), summing to 2.0 min.", "BoltzTraP2, band interpolation and Boltzmann transport (8 atoms, 10 bands, 689 irreducible k-points): 24 s on 4 vCPUs (AMD EPYC).", "Together these used 38 vCPU-minutes."]}}